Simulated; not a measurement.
{"formula": "MnCo2Ru", "space_group": "P4/mmm", "property": "magnetic ground state among collinear orders", "method": {"name": "r²SCAN", "program": "dft", "known_error": "On metals of V to Ni other than oxides and halides in our tests, it told rightly whether a magnet has a net moment or is an antiferromagnet in 82 of 96, made strong magnets' net moments 14% too large on average, and gave moments to 13 of 22 that have no magnetic order. Its competing phases and elements may have used any of our builds. Put on one zero, their energies agreed within 0.13 meV per atom in nine of ten, but about one magnetic run in fifty ended in another state."}, "notes": ["The moments are spins alone, and a site's is that within a sphere whose radius is about 0.4 of its atom's shortest bond.", "Moments that are too large can reverse the polarisation's sign, as they do in iron.", "r²SCAN puts the magnetic metals Cr, Fe and Co too low in energy beside many of their compounds, so one that has been made can seem unstable, most of all where that element is among its competing phases.", "In our tests r²SCAN made most magnetic metals' net moments too large, a few by over half. A weak moment can be several times too large, and even a large one may not be real."], "caution": "Some of these results are doubtful; see the notes after them.", "structure": {"cell": {"a": 3.615, "c": 3.77}, "sites": [["Mn", "1a", 0, 0, 0], ["Co", "2e", 0, 0.5, 0.5], ["Ru", "1c", 0.5, 0.5, 0]], "relaxed_in": "r²SCAN", "starting_structure": "a calculated one from the Alexandria database"}, "values": {"magnetic_order": "ferrimagnetic", "kind_of_order_is_decided_in_this_method": true, "net_moment_μB_per_formula_unit": 0.84, "magnetisation_T": 0.2, "site_moments_μB": {"Mn": -3.55, "Co": 1.85, "Ru": 0.92}, "spin_polarisation_at_fermi_level_percent": -78, "list_of_orders": [{"order": "the ground state's order (spins opposed in none of the Co–Co pairs at 2.59 Å, all of the Co–Mn pairs at 2.61 Å and none of the Mn–Mn pairs at 3.72 Å)", "energy_meV_per_magnetic_atom": -175}, {"order": "spins opposed in none of the Co–Co pairs at 2.59 Å, half of the Co–Mn pairs at 2.61 Å and all of the Mn–Mn pairs at 3.72 Å", "energy_meV_per_magnetic_atom": -31}, {"order": "spins opposed in all of the Co–Co pairs at 2.59 Å, half of the Co–Mn pairs at 2.61 Å and all of the Mn–Mn pairs at 3.72 Å", "energy_meV_per_magnetic_atom": -24}, {"order": "parallel spins", "energy_meV_per_magnetic_atom": 0}]}, "ground_state": {"method": "r²SCAN", "program": "dft", "energy_above_hull_meV_per_atom": 145}, "notes_on_the_results": {"notes": ["By their coarse meshes of k-points, the list's energies can be several meV off.", "The polarisation is averaged over about 0.1 eV, and is negative since it favours the minority spin.", "Spins are parallel out to 2.56 Å, and opposed in all of the Co–Mn pairs at 2.61 Å and in none of the Co–Co pairs at 3.62 Å.", "This is the lowest state found from ten collinear starts. The list's distances and energies, per Mn or Co atom, are from rougher runs with fewer k-points, on the structure relaxed from parallel spins. With the two compared states relaxed and with the full k-points, this state lies 181 meV per Mn or Co atom below parallel spins. The list leaves out further states, from −19.1 up.", "The ground state leaves out spin–orbit coupling, which is strong on Ru, and can change or remove the moments, and with them the order and any gap."]}}